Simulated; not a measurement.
{"formula": "SrMoO4", "space_group": "P2_1/c", "property": "elastic stiffness", "method": {"name": "r²SCAN, from the stresses under strains of about 1% with the atoms relaxed, at 0 K", "program": "dft", "known_error": "In our tests of r²SCAN on semiconductors and insulators without moments, the bulk modulus was typically 6% from the measured one (167 crystals), and the shear modulus 4%, mostly too high (57)."}, "notes": ["The constants are the independent ones, in Voigt's notation, with x along a and y in the plane of a and b.", "The first three moduli are a polycrystal's, as Hill's means of Reuss's and Voigt's bounds, and they give the sound speeds and the Debye temperature. The hydrostatic bulk modulus is a single crystal's, in the limit of zero pressure. The minimum conductivity is Cahill's estimate of what vibrations alone would carry in the same solid fully disordered, at high temperature, and isn't the crystal's.", "An elastically stable crystal can still have unstable vibrations.", "The remaining notes are on the crystal's structure and ground state.", "In a wide-gap oxide of Ti, V, Nb, Ta, Mo or W, the gap in r²SCAN is typically 0 to 15% below the measured edge of absorption, by our tests."], "values": {"bulk_modulus_GPa": 54.9, "shear_modulus_GPa": 24.3, "young_modulus_GPa": 63.5, "poisson_ratio": 0.31, "elastically_stable": true, "elastic_constants_GPa": {"C11": 106, "C12": 19.1, "C13": 27.7, "C22": 112, "C23": 38.6, "C33": 106, "C44": 25.1, "C55": 13.2, "C66": 18.3, "C15": 3.8, "C25": -3.1, "C35": 0.3, "C46": -6.9}, "density_g_per_cm3": 4.41, "hydrostatic_bulk_modulus_GPa": 54.7, "bulk_modulus_bounds_GPa": [54.7, 55.1], "shear_modulus_bounds_GPa": [21.3, 27.3], "universal_anisotropy_index": 1.4, "bulk_over_shear_modulus": 2.26, "young_moduli_along_x_y_z_GPa": [96.4, 96.7, 88.9], "linear_compressibilities_along_x_y_z_per_TPa": [7.01, 5.8, 5.47], "longitudinal_sound_speed_km_per_s": 4.45, "transverse_sound_speed_km_per_s": 2.35, "mean_sound_speed_km_per_s": 2.63, "debye_temperature_K": 313, "minimum_lattice_thermal_conductivity_W_per_m_K": 0.82}, "measured": ["Measured on SrMoO4 (scheelite, I41/a): Debye temperature 252 K (from elastic constants).", "Measured on SrMoO4 (I41/a): Debye temperature 373 K (calorimetric, relaxation calorimetry).", "Measured on SrMoO4 (I41/a): Poisson's ratio 0.3.", "Measured on SrMoO4 (I41/a): Poisson's ratio 0.301 (Hill average from single-crystal elastic constants, ultrasonic pulse).", "Measured on SrMoO4 (I41/a): Young's modulus 87 GPa.", "Measured on SrMoO4 (I41/a): bulk modulus 73 GPa.", "Measured on SrMoO4 (I41/a): bulk modulus 73 GPa (from elastic constants compiled in Landolt-Börnstein).", "Measured on SrMoO4 (tetragonal, I41/a): density 4.701 g/cm³ (298 K).", "Measured on SrMoO4 (scheelite, I41/a): density 4.662 g/cm³.", "Measured on SrMoO4 (I41/a): density 4.662 g/cm³ (298 K).", "Measured on SrMoO4 (I41/a): longitudinal speed of sound 5.106 km/s (298 K, Hill average from single-crystal elastic constants, ultrasonic pulse).", "Measured on SrMoO4 (I41/a): longitudinal speed of sound 5.079 km/s (Hill average from single-crystal elastic constants, ultrasonic pulse).", "Measured on SrMoO4 (I41/a): shear modulus 33 GPa.", "Measured on SrMoO4 (I41/a): transverse speed of sound 2.712 km/s (Hill average from single-crystal elastic constants, ultrasonic pulse).", "Measured on SrMoO4 (I41/a): transverse speed of sound 2.83 km/s (298 K, Hill average from single-crystal elastic constants, ultrasonic pulse)."], "structure": {"cell": {"a": 7.088, "b": 7.521, "c": 8.726, "beta": 126.66}, "sites": [["Sr", "4e", 0.1727, 0.1522, 0.2731], ["Mo", "4e", 0.3152, 0.6653, 0.1965], ["O", "4e", 0.1239, 0.6498, 0.6116], ["O", "4e", 0.1845, 0.0025, 0.7486], ["O", "4e", 0.3373, 0.6043, 0.0128], ["O", "4e", 0.392, 0.2188, 0.113]], "relaxed_in": "r²SCAN", "starting_structure": "a guess, made by putting other elements into another crystal's structure, and relaxing or resizing it with learned potentials"}, "ground_state": {"method": "r²SCAN", "program": "dft", "energy_above_hull_meV_per_atom": 53, "magnetic_order": "none"}, "notes_on_the_results": {"notes": ["The remaining notes are on the crystal's structure and ground state.", "The crystal lies 53 meV per atom above another structure of this formula, one from the Materials Project in space group I4_1/a."]}, "run_times": {"this_property": ["r²SCAN relaxation in a fixed cell for the elastic constants, 9 runs (24 atoms, 48 k-points): from 15 s (3 steps) to 30 s (6 steps) on 16 vCPUs (AMD EPYC), summing to 3.6 min."]}}